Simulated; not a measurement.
{"series": "Single impacts of Ar at 25 eV on bare TiN(100), after 8.4 exchanges per nm² of N for 3 F, along the normal", "what_changes": "the aim", "about": "These values are gathered from the members' own records, and the series may have further members that aren't given here. A pair of members is compared in the methods that have both. The methods disagree on it if two put it in opposite orders, each by more than any stated margin, and it's otherwise too close to tell if one is within that margin. Signs are counted likewise. A percentage is null where the mean size is within the margin. Agreement between methods doesn't show that they're right.", "quantities": [{"quantity": "the projectile's greatest depth beneath the host's highest atom, in Å", "methods_and_checks": ["Each value is from one trajectory of a neutral atom into a slab at rest, by Born–Oppenheimer dynamics in VASP in the functional that is named. It hasn't been checked against measurements."], "members": [{"member": "a point 0.1 Å from the highest Ti atom", "note": "The run in r²SCAN was stopped early, at 123 fs. Its own record lists a doubt.", "r²SCAN": -1.37}, {"member": "point 1 of an evenly scattered sequence", "note": "In r²SCAN it was still inside the slab, and might yet have gone deeper. The run in r²SCAN was stopped early, at 205 fs. Its own record lists a doubt.", "r²SCAN": 2.3}]}, {"quantity": "the greatest kinetic energy of any of the slab's atoms, in eV", "methods_and_checks": ["Each value is from one trajectory of a neutral atom into a slab at rest, by Born–Oppenheimer dynamics in VASP in the functional that is named. It hasn't been checked against measurements."], "members": [{"member": "a point 0.1 Å from the highest Ti atom", "note": "The run in r²SCAN was stopped early, at 123 fs. Its own record lists a doubt.", "r²SCAN": 7.57}, {"member": "point 1 of an evenly scattered sequence", "note": "The run in r²SCAN was stopped early, at 205 fs. Its own record lists a doubt.", "r²SCAN": 5.68}]}, {"quantity": "the potential energy at the step with the greatest force on the projectile, in eV", "methods_and_checks": ["Single points in VASP on structures from one r²SCAN trajectory for each member, counted from the slab at rest and the projectile far away. All the methods share those structures, and what an impact leaves is partly chance, so their agreement doesn't make a jump between members a trend. No such energy has been checked against a measurement."], "members": [{"member": "a point 0.1 Å from the highest Ti atom", "note": "The run in r²SCAN was stopped early, at 123 fs. Its own record lists a doubt.", "r²SCAN": 9.37, "r²SCAN+rVV10": 9.21, "PBEsol": 8.75, "RPBE": 9.76}, {"member": "point 1 of an evenly scattered sequence", "note": "The run in r²SCAN was stopped early, at 205 fs. Its own record lists a doubt.", "r²SCAN": 6.63, "r²SCAN+rVV10": 6.45, "PBEsol": 6.19, "RPBE": 7.31}], "agreement": {"margin": 0.2, "all methods": {"on_each_member's_sign": {"agree": 2, "disagree": 0}, "on_each_pair's_order": {"agree": 1, "disagree": 0}}, "r²SCAN+rVV10 against r²SCAN": {"on_each_member's_sign": {"agree": 2, "disagree": 0}, "on_each_pair's_order": {"agree": 1, "disagree": 0}, "mean_difference": -0.17, "mean_absolute_difference_as_percent_of_the_mean_size": 2.1, "mean_absolute_difference_in_changes_between_members_as_percent_of_their_mean_size": 0.7}, "PBEsol against r²SCAN": {"on_each_member's_sign": {"agree": 2, "disagree": 0}, "on_each_pair's_order": {"agree": 1, "disagree": 0}, "mean_difference": -0.53, "mean_absolute_difference_as_percent_of_the_mean_size": 6.6, "mean_absolute_difference_in_changes_between_members_as_percent_of_their_mean_size": 6.6}, "RPBE against r²SCAN": {"on_each_member's_sign": {"agree": 2, "disagree": 0}, "on_each_pair's_order": {"agree": 1, "disagree": 0}, "mean_difference": 0.535, "mean_absolute_difference_as_percent_of_the_mean_size": 6.7, "mean_absolute_difference_in_changes_between_members_as_percent_of_their_mean_size": 10.6}}}]}